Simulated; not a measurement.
{"formula": "Mo5Si3", "space_group": "I4/mcm", "property": "relaxed structure and ground state", "method": {"name": "vdW-DF-cx", "program": "VASP 6.6.1", "in_general": "The crystal is relaxed with density functional theory in VASP, a plane-wave PAW code, using vdW-DF-cx, a nonlocal van der Waals functional, with spin. DFT starts from a learned potential's guess (PET-MAD or PET-OMat) where that lies near the starting structure, and from the starting structure too where the guess goes far. A few collinear magnetic orders are tried wherever a moment survives, and the relaxation keeps the starting symmetry unless such an order lowers it. All this is at 0 K, for perfectly ordered crystals, without zero-point energy, spin–orbit coupling or a Hubbard U. VASP gives the energies, forces and stresses, and our own optimiser moves the atoms and the cell, with the stress corrected for the finite cutoff."}, "structure": {"cell": {"a": 9.632, "c": 4.881}, "sites": [["Mo", "4b", 0, 0.5, 0.25], ["Mo", "16k", 0.0765, 0.2246, 0], ["Si", "4a", 0, 0, 0.25], ["Si", "8h", 0.1675, 0.6675, 0]], "relaxed_in": "vdW-DF-cx", "starting_structure": "a measured one from the Crystallography Open Database", "before_relaxation": {"space_group": "I4/mcm", "cell": {"a": 9.62, "c": 4.9}, "sites": [["Mo", "4b", 0, 0.5, 0.25], ["Mo", "16k", 0.074, 0.223, 0], ["Si", "4a", 0, 0, 0.25], ["Si", "8h", 0.17, 0.67, 0]]}}, "values": {"volume_Å3_per_atom": 14.15, "density_g_per_cm3": 8.27, "formation_energy_eV_per_atom": -0.417, "band_gap_eV": 0.0, "magnetic_order": "none"}, "measured": ["Measured at an unlisted temperature: a = 9.620 Å and c = 4.900 Å (Acta Chemica Scandinavica 9, 1107, 1955; COD 1537674). The relaxed volume is 0.1% smaller. In the measured cell, the relaxed fractional coordinates put every atom within 0.04 Å of its measured place."], "notes_on_the_results": {"notes": ["Relaxed Mo₅Si₃: space group I4/mcm, 16 atoms in the primitive cell, 14.15 Å³ per atom, 8.27 g/cm³", "Neighbours: Mo1 has 10 Mo (2 at 2.44 and 8 at 3.01 Å) and 4 Si at 2.59 Å. Mo2 has 6 Si at 2.53 to 2.79 Å and 9 Mo at 2.71 to 3.23 Å. Si1 has 2 Si at 2.44 Å and 8 Mo at 2.59 Å. Si2 has 10 Mo at 2.53 to 2.79 Å.", "Formation energy: −0.417 eV per atom, from bcc Mo (space group Im-3m) and Si (space group Fd-3m).", "Magnetism: no moments. No lower state came from starting with parallel spins.", "Band gap (vdW-DF-cx): none, so it is a metal. The density of states at the Fermi level, averaged over about 0.1 eV, is 0.53 per eV per atom."]}, "run_times": {"this_calculation": ["The learned potential PET-MAD, first guess at the structure, which DFT may not use (16 atoms): 11 s on 4 vCPUs (AMD EPYC).", "VASP, vdW-DF-cx single point, 4 runs (16 atoms): from 52 s (160 k-points, light settings) to 2.3 min (160 k-points, spin-polarised, light settings) on 32 vCPUs, summing to 5.8 min.", "The learned potential PET-OMat, finite-difference Hessian to precondition DFT's relaxation, 2 runs (16 atoms): 10 to 11 s each on 4 vCPUs (AMD EPYC).", "VASP, vdW-DF-cx relaxation, 2 runs (16 atoms): 4.1 min (192 k-points, 3 steps) and 4.2 min (81 k-points, 4 steps) on 32 vCPUs.", "VASP, vdW-DF-cx single point with band energies (16 atoms, 192 k-points, bands at 82 k-points): 3.8 min on 32 vCPUs (AMD EPYC).", "Together these used 9.5 vCPU-hours."]}}